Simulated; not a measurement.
{"material": "amorphous Si₇₁Sr₁₉La₁₀ oxynitride with 63% N", "nominal_atomic_percent": {"La": 4.28, "N": 36.06, "O": 21.18, "Si": 30.36, "Sr": 8.13}, "how_its_cells_were_made": "The learned potential PET-MAD-S 1.6 cooled 6 melts of about 99 atoms (starting temperature 3700 to 4300 K) at 82 to 95 K/ps, with its pressure corrected to DFT's, to 45% of their starting temperature, and then to 300 K in a few ps. VASP, in r²SCAN+rVV10 without spin, then relaxed each glass's atoms and volume at 0 K. Springs kept the hot anions from pairing. So fast a quench leaves more disorder than a real glass has, and the composition may really crystallise or unmix.", "cells": 6, "density": {"method": "The volume that VASP's r²SCAN+rVV10 gave after the learned potential's quench.", "known_error": "It was 4% from the measured density (root mean square) in 45 oxide glasses and dense films.", "g_per_cm3": 3.7}, "thermal_conductivity": {"method": "Calculated by the harmonic theory of Allen and Feldman, in r²SCAN+rVV10 without spin, by our plane-wave PAW DFT code. That relaxed each cell's atoms again at its volume, to 0.003 eV/Å, and found its force constants by perturbation theory, at 500 eV and Γ. They were interpolated to 4×4×4 wavevectors, with the long-ranged forces of the Born charges. A mode's diffusivity sums its couplings to the others by the heat flux, and we gave that sum's delta function a Gaussian's standard deviation of 1.4 to 1.5 meV, which is four spacings of the lower half of the modes. The modes have Bose–Einstein statistics, and the structure is frozen at every temperature. Anharmonicity, the long free paths of sound waves, any electrons' heat and a film's interfaces are left out.", "known_error": "It usually reads low, and it failed its check on films. For about 55 bulk oxide glasses at room temperature, it gave a median 0.8 of the measured value, and 0.65 to 1.1 for eight in ten. About a quarter of those were measured as diffusivities, which we multiplied by our own heat capacities. For 19 oxide and nitride films the median was 0.8 too, but that range was 0.5 to 1.6, and it predicted the changes between one laboratory's films no better than assuming none. In–Zn and In–Ga–Zn oxides read 0.45 to 0.75, and no oxide of Hf or Zr could be checked. Other temperatures are nearly unchecked, and the cold values can be much lower still, as Si₃N₄'s was at 100 K.", "numerical_tests": "In tests on three to fourteen oxide cells each, other k-points, a higher cutoff or HSE06 moved the value at 300 K by under 2%. Twice the atoms moved Al₂O₃'s by 2%, and SiO₂'s by −1 ± 8%. VASP's force constants, with our own sum, agreed within 3% in two cells.", "at_300_k_w_per_m_k": 0.809, "its_standard_error_over_the_cells": 0.007, "by_cell_at_300_k_w_per_m_k": {"1": 0.812, "2": 0.798, "3": 0.808, "4": 0.839, "5": 0.8, "6": 0.793}, "thermal_diffusivity_at_300_k_mm2_per_s": 0.416, "by_temperature_w_per_m_k": {"100 K": 0.354, "150 K": 0.522, "200 K": 0.647, "250 K": 0.739, "300 K": 0.809, "400 K": 0.901, "500 K": 0.958, "600 K": 0.993}}, "minimum_thermal_conductivity": {"method": "Cahill and Pohl's formula, for comparison, with the speeds of sound from Voigt's averages of VASP's r²SCAN+rVV10 elastic constants. For those a learned potential proposed how the ions follow a strain.", "known_error": "For about 75 oxides and nitrides, the value at 300 K was a median 1.0 times the measured one, and 0.7 to 1.6 for eight in ten. Such cells' Young's moduli average about a fifth under the measured ones, so the speeds are probably a tenth low.", "longitudinal_and_transverse_speeds_km_per_s": [6.62, 3.68], "at_300_k_w_per_m_k": 1.1, "at_high_temperature_w_per_m_k": 1.4}, "thermodynamics": {"method": "Our harmonic sums over the same r²SCAN+rVV10 modes of our DFT code, at constant volume.", "known_error": "They weren't checked against measurements. They leave out anharmonicity, expansion, the glass transition and the configurational entropy.", "heat_capacity_j_per_g_k": {"100 K": 0.194, "150 K": 0.299, "200 K": 0.388, "250 K": 0.464, "300 K": 0.526, "400 K": 0.617, "500 K": 0.676, "600 K": 0.715}, "vibrational_entropy_at_300_k_j_per_k_and_mole_of_atoms": 15.4, "zero_point_energy_mev_per_atom": 94.1}, "vibrations": {"method": "Our sums over the same harmonic r²SCAN+rVV10 modes and Allen–Feldman diffusivities of our DFT code, with the cells pooled. A participation ratio is 1 where all atoms share a mode's energy equally.", "known_error": "They weren't checked against measurements. In four cells of various glasses, VASP's wavenumbers agreed within about 5 cm⁻¹ (root mean square). So small a cell describes the lowest band poorly, and overstates a localised mode's participation ratio.", "columns": ["per cent of the modes", "their mean diffusivity in mm²/s", "per cent of the conductivity at 300 K", "their mean participation ratio at Γ", "per cent of the infrared intensity at Γ, by the Born charges of every cell"], "by_wavenumber_per_cm": {"0 to 100": [7.1, 0.547, 14.7, 0.11, 0.8], "100 to 200": [13.1, 0.471, 22.5, 0.27, 3.0], "200 to 300": [11.9, 0.5, 20.0, 0.45, 2.6], "300 to 400": [12.6, 0.464, 17.7, 0.44, 4.3], "400 to 500": [11.6, 0.398, 12.1, 0.42, 8.3], "500 to 600": [7.6, 0.313, 5.3, 0.36, 6.3], "600 to 700": [6.5, 0.211, 2.5, 0.27, 5.8], "700 to 800": [7.3, 0.175, 1.8, 0.23, 13.7], "800 to 900": [7.0, 0.18, 1.4, 0.18, 19.3], "900 to 1000": [6.9, 0.202, 1.2, 0.15, 18.5], "1000 to 1100": [4.9, 0.217, 0.7, 0.13, 10.4], "1100 to 1200": [2.9, 0.13, 0.2, 0.06, 5.2], "1200 to 1300": [0.6, 0.048, 0.0, 0.03, 1.4], "1300 to 1400": [0.1, 0.026, 0.0, 0.02, 0.2]}}, "dielectric_response": {"method": "Perturbation theory in r²SCAN+rVV10 by our DFT code, on a shifted 2×2×2 mesh, with the ions' part from the harmonic modes at Γ. One soft mode can dominate that part in a cell, so these are medians over every cell.", "known_error": "These weren't themselves checked against measurements. In 356 oxide cells both constants were a median 2% above those of a method in VASP, whose static constant erred by about 25% against measured oxides. That one was 1.6 to 1.8 times too high for five of nine films with much La or Zr, and only 0.4 to 0.6 of the four highest measured constants, those of Nb₂O₅, SrTa₂O₆, LaLuO₃ and a bismuth borate.", "electronic_dielectric_constant": 3.7, "static_dielectric_constant": 11.6, "mean_born_charges_e": {"La": 3.91, "N": -2.43, "O": -2.1, "Si": 3.11, "Sr": 2.51}}, "run_times": ["r²SCAN+rVV10 relaxation, perturbation theory with a field and Allen–Feldman sums in our DFT code, 6 runs (98 to 101 atoms): 398 to 478 s each on 16 vCPUs (AMD EPYC, Intel Xeon)."]}